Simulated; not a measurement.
{"formula": "C15H15NO4S", "space_group": "P-1", "property": "electric field gradients and quadrupole couplings", "method": {"name": "r²SCAN+rVV10", "program": "dft", "known_error": "In our tests on 74 crystals, 83 quadrupole couplings of various elements lay typically 10% from the measured ones, and within 25% four times in five, though small ones can be far off."}, "notes": ["The gradients are for atoms at rest. Vzz is the tensor's principal value of largest size. A coupling is the size of eQVzz/h, for the isotope's tabulated quadrupole moment Q (Stone, IAEA, INDC(NDS)-0833, 2021). A site's number counts its element's sites in the structure's order.", "Our tests had no ²H, and no ¹⁴N in a molecule. Where water or a CH₃, NH₃ or NH₄ group turns, a measured coupling is an average, and can be far smaller.", "The remaining notes are on the crystal's structure and ground state.", "In a crystal of molecules, the gap in r²SCAN+rVV10 was typically 35 to 45% narrower than by G₀W₀ in our tests."], "caution": "Some of these results are doubtful; see the notes after them.", "values": {"sites": {"C1": {"Vzz_1e21_V_per_m2": 2.98, "asymmetry": 0.15}, "C2": {"Vzz_1e21_V_per_m2": 3.94, "asymmetry": 0.65}, "C3": {"Vzz_1e21_V_per_m2": -2.67, "asymmetry": 0.08}, "C4": {"Vzz_1e21_V_per_m2": 2.53, "asymmetry": 0.55}, "C5": {"Vzz_1e21_V_per_m2": -2.16, "asymmetry": 0.57}, "C6": {"Vzz_1e21_V_per_m2": 2.57, "asymmetry": 0.15}, "C7": {"Vzz_1e21_V_per_m2": 3.19, "asymmetry": 0.25}, "C8": {"Vzz_1e21_V_per_m2": 2.96, "asymmetry": 0.27}, "C9": {"Vzz_1e21_V_per_m2": 3.42, "asymmetry": 0.31}, "C10": {"Vzz_1e21_V_per_m2": 2.81, "asymmetry": 0.03}, "C11": {"Vzz_1e21_V_per_m2": 3.55, "asymmetry": 0.73}, "C12": {"Vzz_1e21_V_per_m2": 2.71, "asymmetry": 0.09}, "C13": {"Vzz_1e21_V_per_m2": 0.82, "asymmetry": 0.65}, "C14": {"Vzz_1e21_V_per_m2": 3.75, "asymmetry": 0.14}, "C15": {"Vzz_1e21_V_per_m2": 0.93, "asymmetry": 0.57}, "H1": {"Vzz_1e21_V_per_m2": 2.88, "asymmetry": 0.06, "isotope": "2H", "quadrupole_coupling_size_MHz": 0.199, "highest_NQR_line_MHz": 0.152}, "H2": {"Vzz_1e21_V_per_m2": 2.88, "asymmetry": 0.05, "isotope": "2H", "quadrupole_coupling_size_MHz": 0.199, "highest_NQR_line_MHz": 0.152}, "H3": {"Vzz_1e21_V_per_m2": 3.4, "asymmetry": 0.2, "isotope": "2H", "quadrupole_coupling_size_MHz": 0.235, "highest_NQR_line_MHz": 0.188}, "H4": {"Vzz_1e21_V_per_m2": 2.82, "asymmetry": 0.05, "isotope": "2H", "quadrupole_coupling_size_MHz": 0.195, "highest_NQR_line_MHz": 0.149}, "H5": {"Vzz_1e21_V_per_m2": 2.9, "asymmetry": 0.04, "isotope": "2H", "quadrupole_coupling_size_MHz": 0.201, "highest_NQR_line_MHz": 0.153}, "H6": {"Vzz_1e21_V_per_m2": 2.94, "asymmetry": 0.06, "isotope": "2H", "quadrupole_coupling_size_MHz": 0.203, "highest_NQR_line_MHz": 0.155}, "H7": {"Vzz_1e21_V_per_m2": 2.83, "asymmetry": 0.07, "isotope": "2H", "quadrupole_coupling_size_MHz": 0.195, "highest_NQR_line_MHz": 0.15}, "H8": {"Vzz_1e21_V_per_m2": 2.77, "asymmetry": 0.03, "isotope": "2H", "quadrupole_coupling_size_MHz": 0.191, "highest_NQR_line_MHz": 0.145}, "H9": {"Vzz_1e21_V_per_m2": 2.77, "asymmetry": 0.05, "isotope": "2H", "quadrupole_coupling_size_MHz": 0.192, "highest_NQR_line_MHz": 0.146}, "H10": {"Vzz_1e21_V_per_m2": 2.83, "asymmetry": 0.05, "isotope": "2H", "quadrupole_coupling_size_MHz": 0.196, "highest_NQR_line_MHz": 0.149}, "H11": {"Vzz_1e21_V_per_m2": 2.85, "asymmetry": 0.06, "isotope": "2H", "quadrupole_coupling_size_MHz": 0.197, "highest_NQR_line_MHz": 0.151}, "H12": {"Vzz_1e21_V_per_m2": 2.77, "asymmetry": 0.03, "isotope": "2H", "quadrupole_coupling_size_MHz": 0.192, "highest_NQR_line_MHz": 0.145}, "H13": {"Vzz_1e21_V_per_m2": 2.85, "asymmetry": 0.07, "isotope": "2H", "quadrupole_coupling_size_MHz": 0.197, "highest_NQR_line_MHz": 0.151}, "H14": {"Vzz_1e21_V_per_m2": 2.76, "asymmetry": 0.03, "isotope": "2H", "quadrupole_coupling_size_MHz": 0.191, "highest_NQR_line_MHz": 0.144}, "H15": {"Vzz_1e21_V_per_m2": 2.73, "asymmetry": 0.04, "isotope": "2H", "quadrupole_coupling_size_MHz": 0.189, "highest_NQR_line_MHz": 0.143}, "O1": {"Vzz_1e21_V_per_m2": 16.5, "asymmetry": 0.96, "isotope": "17O", "quadrupole_coupling_size_MHz": 10.2, "highest_NQR_line_MHz": 2.72}, "O2": {"Vzz_1e21_V_per_m2": 11.9, "asymmetry": 0.07, "isotope": "17O", "quadrupole_coupling_size_MHz": 7.39, "highest_NQR_line_MHz": 2.21}, "O3": {"Vzz_1e21_V_per_m2": 11.2, "asymmetry": 0.18, "isotope": "17O", "quadrupole_coupling_size_MHz": 6.92, "highest_NQR_line_MHz": 2.06}, "O4": {"Vzz_1e21_V_per_m2": -15.7, "asymmetry": 0.13, "isotope": "17O", "quadrupole_coupling_size_MHz": 9.74, "highest_NQR_line_MHz": 2.91}, "N": {"Vzz_1e21_V_per_m2": -7.34, "asymmetry": 0.32, "Vzz_axis": "at 89° to the line to its nearest atom, an H", "isotope": "14N", "quadrupole_coupling_size_MHz": 3.63, "highest_NQR_line_MHz": 3.01}, "S": {"Vzz_1e21_V_per_m2": 7.92, "asymmetry": 0.15, "isotope": "33S", "quadrupole_coupling_size_MHz": 13.3, "highest_NQR_line_MHz": 6.67}}}, "structure": {"cell": {"a": 8.492, "b": 8.612, "c": 10.244, "alpha": 110.16, "beta": 97.11, "gamma": 98.95}, "sites": [["C", "2i", 0.0346, 0.0197, 0.2014], ["C", "2i", 0.0772, 0.8003, 0.3368], ["C", "2i", 0.0687, 0.1426, 0.6644], ["C", "2i", 0.0868, 0.0294, 0.7329], ["C", "2i", 0.1194, 0.5834, 0.778], ["C", "2i", 0.1791, 0.9634, 0.2066], ["C", "2i", 0.1729, 0.5508, 0.8983], ["C", "2i", 0.2013, 0.8542, 0.2769], ["C", "2i", 0.2248, 0.6753, 0.7238], ["C", "2i", 0.3344, 0.6132, 0.9653], ["C", "2i", 0.3408, 0.1751, 0.5996], ["C", "2i", 0.3849, 0.7382, 0.7935], ["C", "2i", 0.3863, 0.217, 0.0083], ["C", "2i", 0.442, 0.7089, 0.9152], ["C", "2i", 0.4416, 0.2654, 0.5259], ["H", "2i", 0.0154, 0.1043, 0.1461], ["H", "2i", 0.0909, 0.4785, 0.9395], ["H", "2i", 0.1512, 0.2717, 0.5426], ["H", "2i", 0.1809, 0.6986, 0.6302], ["H", "2i", 0.198, 0.9843, 0.7355], ["H", "2i", 0.2742, 1.0029, 0.1563], ["H", "2i", 0.3141, 0.8116, 0.2854], ["H", "2i", 0.301, 0.2516, 0.0793], ["H", "2i", 0.3692, 0.3054, 0.4529], ["H", "2i", 0.3582, 0.2583, 0.9206], ["H", "2i", 0.3762, 0.5899, 0.0598], ["H", "2i", 0.3654, 0.0787, 0.9638], ["H", "2i", 0.4662, 0.8136, 0.7538], ["H", "2i", 0.4768, 0.6223, 0.3932], ["H", "2i", 0.4844, 0.8188, 0.5294], ["O", "2i", 0.0967, 0.687, 0.4055], ["O", "2i", 0.122, 0.4152, 0.4077], ["O", "2i", 0.1833, 0.4864, 0.2019], ["O", "2i", 0.3969, 0.0887, 0.6592], ["N", "2i", 0.1856, 0.2015, 0.5982], ["S", "2i", 0.0843, 0.4902, 0.3062]], "relaxed_in": "r²SCAN+rVV10", "starting_structure": "a measured one from the Crystallography Open Database"}, "ground_state": {"method": "r²SCAN+rVV10", "program": "dft", "energy_above_hull_meV_per_atom": 204, "magnetic_order": "none"}, "notes_on_the_results": {"notes": ["By Löwdin's projections, N's p orbital along the axis of Vzz holds 1.60 electrons, and the two across it 1.24 each on average. These counts move charge from anions to cations, so they compare only between sites with like neighbours, and to about 0.03 electron. In our tests such counts followed large changes of a gradient, but not always those of about 10%.", "Where the asymmetry is near 1, Vzz's sign and axis say little."]}, "run_times": {"this_property": ["r²SCAN+rVV10 single point with electric field gradients (72 atoms, 72 k-points): 48 s on 16 vCPUs (Intel Xeon).", "r²SCAN+rVV10 single point (72 atoms, 72 k-points): 1.8 min on 16 vCPUs (Intel Xeon).", "Together these used 42 vCPU-minutes."]}}